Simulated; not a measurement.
{"formula": "MgZn2O3", "space_group": "P-3m1", "property": "effective masses", "method": {"name": "r²SCAN without spin–orbit coupling or phonons, as the bare bands' conductivity masses, averaged over each edge's carriers at 300 K", "program": "The DFT code and BoltzTraP2 26.3.1", "known_error": "In our tests against HSE06 with spin–orbit coupling, r²SCAN's mean masses were 8% off for the electrons of 12 semiconductors and 13% off for the holes of nine, which were mostly too light."}, "notes": ["A carrier's mass is the harmonic mean over directions.", "The distance to the next band is the least at one k-point, among the states within 0.1 eV of the edge.", "The remaining notes are on the crystal's structure and ground state.", "The gap in r²SCAN is typically 20 to 30% too narrow, by our tests."], "caution": "The crystal's structure or ground state is in some doubt; see the notes after the results.", "structure": {"cell": {"a": 3.006, "c": 7.342}, "sites": [["Mg", "1a", 0, 0, 0], ["Zn", "2d", "1/3", "2/3", 0.3317], ["O", "1b", 0, 0, 0.5], ["O", "2d", "1/3", "2/3", 0.8386]], "relaxed_in": "r²SCAN", "starting_structure": "a calculated one from the Alexandria database"}, "values": {"electron_mass_mₑ": 0.28, "electron_density_of_states_mass_mₑ": 0.27, "effective_density_of_conduction_states_at_300_K_per_cm3": 3.6e+18, "conduction_bottom_at": "Γ", "distance_to_the_next_conduction_band_eV": 3.48, "hole_mass_mₑ": 2.0, "hole_masses_by_direction_mₑ": {"in the ab plane": 1.6, "along c": 3.9}, "hole_density_of_states_mass_mₑ": 4.5, "effective_density_of_valence_states_at_300_K_per_cm3": 2.4e+20, "valence_top_at": "Γ", "distance_to_the_next_valence_band_eV": 0.0}, "ground_state": {"method": "r²SCAN", "program": "dft", "energy_above_hull_meV_per_atom": 68, "magnetic_order": "none"}, "notes_on_the_results": {"notes": ["Two bands meet at the valence top, to within 5 meV.", "The remaining notes are on the crystal's structure and ground state.", "Another structure of this formula, one from Alexandria in space group Cc, lies 21 meV per atom below the crystal."]}, "run_times": {"this_property": ["r²SCAN single point with band energies, 5 runs (6 atoms, 144 k-points): from 6 s (bands at 119 k-points) to 12 s (bands at 320 k-points) on 4 vCPUs (AMD EPYC), summing to 46 s.", "BoltzTraP2, band interpolation and Boltzmann transport (6 atoms, 3 bands, 632 irreducible k-points): 9 s on 4 vCPUs (AMD EPYC).", "Together these used 3.7 vCPU-minutes."]}}